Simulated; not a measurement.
{"formula": "Ba2Ho(BO3)2Cl", "space_group": "P2_1/m", "property": "point defect", "of": {"defect": "N on O's site", "site": ["O", "4f", 0.3255, 0.5303, 0.0649]}, "method": {"name": "r²SCAN supercell at one k-point, searched from several starting structures in PBEsol, corrected for its size, and set against HSE06's band edges", "program": "VASP 6.6.1, with our DFT code for the band edges and the permittivity, and pydefect 0.10.1 for the correction", "known_error": "Twenty-four acceptors' levels were 0.26 eV from measured ones on average, and mostly too deep; formation energies were 0.5 eV off for Schottky and Frenkel pairs, nearly all in halides, and a like calculation of neutral oxygen vacancies was 0.8 eV off."}, "notes": ["Only the nearest neighbours are listed, so longer bonds may be left out.", "The remaining notes are on the crystal's structure and ground state.", "Ho is calculated as trivalent, with its 4f electrons held in the core, so their moment and levels are left out. Its PAW file is pslibrary's, regenerated with an added f projector that was set by agreement with VASP.", "The gap in r²SCAN is usually too narrow, but the 4f levels that are left out, above all Pr's and Tb's, can really lie inside a wide gap, and make the real one narrower still."], "caution": "Some of these results are doubtful; see the notes after them.", "structure": {"cell": {"a": 6.412, "b": 5.297, "c": 11.283, "beta": 96.17}, "sites": [["Ba", "2e", 0.0915, 0.25, 0.205], ["Ba", "2e", 0.3433, 0.25, 0.5757], ["Ho", "2e", 0.3484, 0.25, 0.9138], ["B", "2e", 0.6232, 0.25, 0.2733], ["B", "2e", 0.7898, 0.25, 0.9278], ["O", "2e", 0.4761, 0.25, 0.3531], ["O", "2e", 0.9938, 0.25, 0.9075], ["O", "4f", 0.2921, 0.5272, 0.764], ["O", "4f", 0.3255, 0.5303, 0.0649], ["Cl", "2e", 0.8513, 0.25, 0.5869]], "relaxed_in": "r²SCAN", "starting_structure": "a measured one from the Crystallography Open Database"}, "values": {"stable_charges": null, "transition_levels": null, "formation_energy_with_fermi_level_at_valence_band_top_eV": null, "formation_energy_with_fermi_level_in_mid_gap_eV": null}, "ground_state": {"method": "r²SCAN", "program": "our DFT code", "energy_above_hull_meV_per_atom": 0, "magnetic_order_without_4f_moments": "none"}, "notes_on_the_results": {"notes": ["Charges from +3 to −1 were calculated, in a supercell of 96 atoms whose images lie 12.4 Å apart. There, at one mean-value k-point, away from Γ, VASP relaxed 18 defect structures with PBEsol, and then, with r²SCAN, the best at each charge that the defect held. A relaxation stops, often at its first step in the second functional, once it is predicted to gain under 4 meV more in the first or 8 meV in the second, and that gain is counted. One that runs out of steps may have up to 50 meV left. The size correction (after Kumagai and Oba) uses a static permittivity of 9.4 to 12.7 by axis. Of three sites it is on the one that is lowest at a charge of −1, by 0.06 and 0.17 eV in PBEsol. Its other charges were started only there, and on another site its levels may differ. Of the four sites that O has, only three were calculated.", "The band edges are HSE06's, by our DFT code, 5.8 eV apart. Aligned by the mean electrostatic potential, HSE06's valence-band top lies 0.81 eV below r²SCAN's, and its conduction-band bottom 0.29 eV above r²SCAN's, whose gap is 4.72 eV with the supercell's settings. The 4f electrons of Ho are held in the core, so any band edge, level or trapping that they would bring is left out. Unless it is said below, a deep level stays put while those edges move, so its depth changes by that edge's shift.", "The defect's levels aren't settled, since at a charge of +3, +2, +1 and 0 a run didn't finish or didn't settle.", "The study goes on without counting those runs of the defect, so none of the numbers below is settled. That leaves no calculated state at a charge of +3, though one there may be stable. It may lie far lower, so any formation energy below may be far too high, and any charge beyond those that were calculated is a guess. As the Fermi level rises through the gap, the defect's charge goes from +2 to +1, then 0, then −1. (+2/+1) lies 1.02 eV above the valence-band top and 4.80 eV below the conduction-band bottom. (+1/0) lies 1.41 eV above the valence-band top and 4.41 eV below the conduction-band bottom. (0/−1) lies 2.43 eV above the valence-band top and 3.39 eV below the conduction-band bottom. A missing state could only deepen the acceptor level.", "At a charge of −1, it has 1 B at 1.41 Å and 1 Ho at 2.20 Å, where O had 1 B at 1.39 Å and 1 Ho at 2.28 Å. At a charge of 0, with one unpaired electron and 66% of the atoms' spin on one N, it has 1 B at 1.42 Å, where O had 1 B at 1.39 Å. At a charge of +1, it has 1 B at 1.44 Å, 1 O at 1.52 Å and 1 Ho at 2.24 Å, where O had 1 B at 1.39 Å and 1 Ho at 2.28 Å, and lies 1.3 Å off the site, and one O atom has moved 0.8 Å towards the defect's site. At a charge of +2, with one unpaired electron and 56% of the atoms' spin on one N, it has 1 O at 1.40 Å and 1 B at 1.52 Å, where O had 1 B at 1.39 Å, and lies 1.3 Å off the site, and one O atom has moved 0.7 Å towards the defect's site.", "Formation energy, not settled: 2.08 eV with the Fermi level in mid-gap (0.13 eV at the valence-band top and −0.83 eV at the conduction-band bottom), under the conditions of growth that favour the defect most, with chemical potentials, counted from the elements at 0 K, of −1.03 eV for N and −3.75 eV for O, in equilibrium with N₂ gas at 1000 K and 1 bar, solid BN from the Materials Project, solid Ho₂O₃ from the Materials Project and solid Ba₂(BO₃)Cl (structure by analogy). Where the energy is below zero, the defect would form until it had moved the Fermi level.", "At a charge of 0 the defect can capture an electron from the conduction-band bottom, which frees 3.39 eV. Its luminescence isn't settled, since its levels aren't, so these numbers are only for information. The atoms then move, by 3.4 amu^½ Å in mass-weighted distance, and give 1.25 eV to phonons, so the emission peaks at 2.13 eV. Of that relaxation, 0.38 eV is the correction for the cell's size, mostly for the ions' polarisation beyond it. The motion and its forces are only those within the cell. By the forces that set off that motion, the phonons' mean energy is 73 meV, and so the Huang–Rhys factor is 17. That makes the band 0.71 eV wide at half its height in the cold, and 0.76 eV at 300 K. The two states' parabolas cross 0.91 eV up, which is the classical barrier to capture without light. Any error in HSE06's gap passes into these energies.", "At a charge of +3, +2, +1 and 0 at least one starting structure didn't settle, or rearranged the whole cell, and is left out."]}, "run_times": {"this_property": ["Our DFT code, r²SCAN single point (24 atoms, 24 k-points): 29 s on 4 vCPUs (Intel Xeon).", "Our DFT code, HSE06 single point with band energies (24 atoms, 18 k-points, bands at 1 k-point): 70 s on 16 vCPUs (AMD EPYC).", "Our DFT code, r²SCAN single point with band energies (24 atoms, 64 k-points, bands at 4 k-points): 10 s on 16 vCPUs (AMD EPYC).", "Our DFT code, r²SCAN DFPT Γ-point phonons, permittivity and Born charges with their ground state (24 atoms, 24 k-points): 9.2 min on 16 vCPUs (AMD EPYC).", "pydefect, finite-size charge corrections, 15 runs: 1 to 3 s each on 4 vCPUs, summing to 33 s.", "Its runs, timed or not, include those on the perfect crystal, and any on an element, but not those behind its hull of competing phases."]}}